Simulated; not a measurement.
{"formula": "S2Cl2", "space_group": "Fdd2", "property": "orbital make-up of the electronic states", "method": {"name": "r²SCAN+rVV10, with Löwdin's projections of the states", "program": "our DFT code", "known_error": "In our tests on 61 crystals, our DFT code and VASP agreed within 0.05 eV on a centre and 1 point on a share nine times in ten, but another choice of orbitals often changes a share by 10 to 60% of itself, and typically moves a centre by 0.1 eV, or by 0.3 for an early metal's d and 0.7 for a metal's p."}, "notes": ["Our DFT code projects the states on free atoms' orbitals, made orthogonal by Löwdin's method, and our own script averages over energy, so counts and shares are approximate.", "A shell's centre is the mean energy of the middle 80% of its filled states, over all its element's atoms, and its marks are the means around their 10% and 90% points. Its count includes its share of the bonds, so a formally empty shell has one too.", "Energies are from the valence-band top, and states are counted down to −17 eV. A shell may have gaps between its marks, so its centre is a mean and needn't be a level. Weight in a distant band can pull a mark far out, and the centre too.", "The shares of the highest filled and the lowest empty state are means over any states that are degenerate with them. Those within 0.3 eV can differ, since a flatter band nearby can outweigh that state.", "The rest of the states lies in shells that aren't named, such as most elements' outer s, or in no orbital, as between the atoms.", "The remaining notes are on the crystal's structure and ground state.", "In a crystal of molecules, the gap in r²SCAN+rVV10 was typically 35 to 45% narrower than by G₀W₀ in our tests."], "structure": {"cell": {"a": 17.045, "b": 21.261, "c": 4.669}, "sites": [["S", "16b", 0.0191, 0.1569, 0], ["S", "16b", 0.0717, 0.3167, 0.714], ["Cl", "16b", 0.0162, 0.416, 0.2231], ["Cl", "16b", 0.1162, 0.0011, 0.2139]], "relaxed_in": "r²SCAN+rVV10", "starting_structure": "a measured one from the Crystallography Open Database"}, "values": {"filled_shells": {"S 3p": {"electrons_per_atom": 3.8, "centre_eV": null, "lower_mark_eV": null, "upper_mark_eV": -0.3}, "Cl 3p": {"electrons_per_atom": 5.2, "centre_eV": -2.49, "lower_mark_eV": -5.6, "upper_mark_eV": -0.5}}, "shares_within_0.3_eV_of_the_valence_band_top_percent": {"S 3p": 54, "Cl 3p": 43, "the rest": 4}, "shares_within_0.3_eV_of_the_conduction_band_bottom_percent": {"S 3p": 55, "Cl 3p": 32, "the rest": 13}, "shares_of_the_highest_filled_state_percent": {"S 3p": 54, "Cl 3p": 43, "the rest": 3}, "shares_of_the_lowest_empty_state_percent": {"S 3p": 57, "Cl 3p": 30, "the rest": 13}}, "ground_state": {"method": "r²SCAN+rVV10", "program": "our DFT code", "energy_above_hull_meV_per_atom": 0, "magnetic_order": "none"}, "notes_on_the_results": {"notes": ["Part of S 3p lies far down, among the s bands, which pull its lower mark down to −8.8 eV, and can pull its centre too, which comes out at −3.33 eV, so neither is given as a value."]}, "run_times": {"this_property": ["Our DFT code, r²SCAN+rVV10 single point with density of states (16 atoms, 6×6×6 k-mesh, 13×13×13 k-mesh for the density of states): 97 s on 16 vCPUs (AMD EPYC)."]}}